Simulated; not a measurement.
{"material": "amorphous Ti₀.₉Dy₀.₁O₁.₉₅ on Ga₂AsP", "family": "amorphous insulators on silicon, germanium and other cubic channels", "design": {"channel": "Ga2AsP", "host": "Ti", "guest": "Dy", "share": 0.1, "nitrogen": 0}, "what": "one periodic stack of amorphous Ti₀.₉Dy₀.₁O₁.₉₅ and Ga₂AsP(001), with two interfaces", "formula": "Dy4Ga48Ti38As20O94P20", "method": "A stack is periodic, with two abrupt interfaces on Ga₂AsP(001), and has no native oxide, interlayer, hydrogen or fixed charge. Both of the channel's faces end in Ga. The insulator has just enough extra anions to take the electrons of the faces' cut bonds. The channel is an unstrained, ordered cell of eight atoms, and not a random alloy. The insulator was melted and quenched between the faces by the learned potential PET-MAD, with every mass set to 25 u, under restraints that keep the channel whole, its back bonds free of anions, the anions apart and the film unpolarised. Then r²SCAN relaxed it for up to about eight steps at one k-point, with the channel's inner planes held, and lined up the two sides by the potentials at their atoms. The insulator's edges are medians over 6 cells of the glass alone, which PET-MAD quenched and r²SCAN relaxed. They are from PBE0 with 1/ε∞ of exact exchange, in one snapshot of PET-MAD's zero-point and 300 K vibrations. The channel's edges are HSE06's at r²SCAN's lattice, with the valence edge raised as spin–orbit coupling raises r²SCAN's. The code is our DFT code, but for the channel's lattice and spin–orbit shift and the glass's ε∞, which are VASP's.", "check_against_measurements": {"summary": "This method failed its check, against internal photoemission from one group on 12 channels and photoemission from seven groups on silicon. Between channels, a change in the insulator's conduction edge over the channel's valence edge was 0.68 eV off (root mean square), where 0.5 was allowed and predicting no change gives 0.70. A change of insulator was 0.69 eV off for electrons, against 0.64, and 0.87 for holes, against 0.92. Without silica, both were about twice as far off as predicting no change. Against internal photoemission, the conduction edges of insulators other than silica lay 0.5 eV too low on silicon, on average, and 0.5 eV too high on germanium. Barriers for holes were 0.7 eV too high on average, and Al₂O₃'s and HfO₂'s on silicon 0.9 to 2.3 eV too high. Nine of the alloy channels weren't compared, SiGe among them. The channel's gap, which the barrier for electrons subtracts, is unchecked, as are the density, the permittivity and the bonds.", "properties": {}}, "known_limit": "Where our DFT code holds a lanthanide's 4f shell in the core, it uses pslibrary's PAW files with an added f projector. That projector was set by agreement with VASP, so a repeat in VASP isn't wholly independent.", "caveats": ["The potential feels no long-range field, and it sets where the ions near the interface end up, and so the interface's dipole. Melting eight pairs again in r²SCAN moved their mean barriers by up to 0.7 eV, and the standard errors leave that out.", "A stack has a gap if r²SCAN gives it over 0.3 eV at its one k-point. The others are averaged in, and the mean is unsound if they are the majority.", "The learned potential treated Dy as Y. DFT has Dy with its 4f shell in the core, so the edges leave out any 4f levels.", "By our own rule, a cell is partly crystallised if its cations' strongest Bragg peak is over half a perfect crystal's. Glassy ones have 0.15 to 0.4 of it, and some lie between.", "The hybrid's gaps of these glasses can miss those of real films by about 2 eV either way. Silica's is 9.9 eV against a measured 8.9 (Afanas'ev and Stesmans, 2000)."], "this_stack": {"electron_barrier_ev": 0.21, "hole_barrier_ev": 2.528, "r2scan_gap_at_one_k_point_ev": 1.456}, "mean_of_all_stacks": {"electron_barrier_ev": 0.248, "hole_barrier_ev": 2.492, "percent_with_a_gap": 100.0}, "partly_crystallised": false, "strongest_bragg_peak_of_the_cations": 0.263, "mean_atom_of_the_channel_faces": {"bonds_to_insulator_anions": 2.188, "bonds_to_insulator_cations": 0.25, "bonds_along_the_face": 0.0, "share_with_under_four_bonds": 0.0}, "largest_force_left_ev_angstrom": 0.673, "quench_ps": 13.8, "structure_from_learned_potential": {"lattice_angstrom": [[11.115, 0.0, 0.0], [0.0, 11.115, 0.0], [0.0, 0.0, 31.876]], "sites_fractional": [["Ga", 0.004, 0.9949, 0.4261], ["Ga", 0.253, 0.2552, 0.4359], ["Ga", 0.0262, 0.5182, 0.4377], ["Ga", 0.2335, 0.7336, 0.4349], ["Ga", 0.522, 0.0208, 0.4443], ["Ga", 0.7282, 0.2272, 0.4358], ["Ga", 0.4659, 0.4637, 0.4505], ["Ga", 0.7799, 0.7946, 0.4326], ["P", 0.1311, 0.3807, 0.3924], ["As", 0.3787, 0.1196, 0.3949], ["P", 0.13, 0.8677, 0.3891], ["As", 0.3837, 0.6172, 0.3987], ["P", 0.6119, 0.3712, 0.4], ["As", 0.8791, 0.1362, 0.3893], ["P", 0.6277, 0.885, 0.3922], ["As", 0.878, 0.6267, 0.395], ["Ga", 0.0103, 0.2576, 0.3479], ["Ga", 0.2486, 0.0013, 0.3486], ["Ga", 0.0023, 0.7445, 0.3477], ["Ga", 0.2529, 0.5041, 0.3495], ["Ga", 0.5025, 0.2487, 0.3502], ["Ga", 0.7476, 0.003, 0.3482], ["Ga", 0.5106, 0.7519, 0.3514], ["Ga", 0.7435, 0.5002, 0.3523], ["P", 0.125, 0.125, 0.3051], ["As", 0.375, 0.375, 0.3051], ["P", 0.125, 0.625, 0.3051], ["As", 0.375, 0.875, 0.3051], ["P", 0.625, 0.125, 0.3051], ["As", 0.875, 0.375, 0.3051], ["P", 0.625, 0.625, 0.3051], ["As", 0.875, 0.875, 0.3051], ["Ga", 0.0044, 0.0, 0.2615], ["Ga", 0.2456, 0.25, 0.2615], ["Ga", 0.0044, 0.5, 0.2615], ["Ga", 0.2456, 0.75, 0.2615], ["Ga", 0.5044, 0.0, 0.2615], ["Ga", 0.7456, 0.25, 0.2615], ["Ga", 0.5044, 0.5, 0.2615], ["Ga", 0.7456, 0.75, 0.2615], ["P", 0.125, 0.375, 0.2179], ["As", 0.375, 0.125, 0.2179], ["P", 0.125, 0.875, 0.2179], ["As", 0.375, 0.625, 0.2179], ["P", 0.625, 0.375, 0.2179], ["As", 0.875, 0.125, 0.2179], ["P", 0.625, 0.875, 0.2179], ["As", 0.875, 0.625, 0.2179], ["Ga", 0.0044, 0.25, 0.1743], ["Ga", 0.2456, 0.0, 0.1743], ["Ga", 0.0044, 0.75, 0.1743], ["Ga", 0.2456, 0.5, 0.1743], ["Ga", 0.5044, 0.25, 0.1743], ["Ga", 0.7456, 0.0, 0.1743], ["Ga", 0.5044, 0.75, 0.1743], ["Ga", 0.7456, 0.5, 0.1743], ["P", 0.125, 0.125, 0.1308], ["As", 0.375, 0.375, 0.1308], ["P", 0.125, 0.625, 0.1308], ["As", 0.375, 0.875, 0.1308], ["P", 0.625, 0.125, 0.1308], ["As", 0.875, 0.375, 0.1308], ["P", 0.625, 0.625, 0.1308], ["As", 0.875, 0.875, 0.1308], ["Ga", 0.999, 0.0057, 0.0865], ["Ga", 0.2485, 0.2475, 0.0867], ["Ga", 0.9993, 0.5035, 0.0874], ["Ga", 0.2457, 0.7526, 0.0873], ["Ga", 0.4998, 0.0069, 0.086], ["Ga", 0.7441, 0.2503, 0.0839], ["Ga", 0.5021, 0.4986, 0.0852], ["Ga", 0.7467, 0.7478, 0.0897], ["P", 0.1232, 0.3789, 0.0454], ["As", 0.3611, 0.116, 0.0403], ["P", 0.1192, 0.8758, 0.0461], ["As", 0.3673, 0.6259, 0.0426], ["P", 0.624, 0.3768, 0.0373], ["As", 0.8708, 0.1238, 0.0379], ["P", 0.628, 0.873, 0.047], ["As", 0.8823, 0.6402, 0.0461], ["Ga", 0.023, 0.2464, 0.0005], ["Ga", 0.1954, 0.9929, 0.9915], ["Ga", 0.0106, 0.7711, 0.9926], ["Ga", 0.2278, 0.509, 0.9984], ["Ga", 0.4578, 0.2747, 0.0014], ["Ga", 0.7688, 0.9539, 0.9999], ["Ga", 0.524, 0.7345, 0.0056], ["Ga", 0.7462, 0.5306, 0.0033], ["O", 0.6509, 0.5455, 0.8875], ["Ti", 0.3941, 0.121, 0.5353], ["O", 0.671, 0.0838, 0.4586], ["Ti", 0.3357, 0.8407, 0.7343], ["O", 0.9998, 0.3208, 0.9473], ["O", 0.7977, 0.2591, 0.4879], ["O", 0.5438, 0.1898, 0.6717], ["Ti", 0.2983, 0.3606, 0.5364], ["Ti", 0.8454, 0.1648, 0.835], ["Ti", 0.0838, 0.7685, 0.7298], ["O", 0.7043, 0.6107, 0.5635], ["O", 0.8108, 0.7604, 0.8941], ["O", 0.2613, 0.4557, 0.7727], ["Ti", 0.3938, 0.8556, 0.5188], ["O", 0.041, 0.7954, 0.673], ["Ti", 0.3278, 0.3769, 0.926], ["Ti", 0.9718, 0.6598, 0.6578], ["Ti", 0.0153, 0.5016, 0.9371], ["O", 0.1188, 0.1324, 0.9736], ["O", 0.1283, 0.0958, 0.4547], ["O", 0.0015, 0.3017, 0.6384], ["Ti", 0.3487, 0.1155, 0.7807], ["O", 0.2291, 0.2595, 0.904], ["O", 0.2873, 0.9993, 0.8105], ["Ti", 0.8957, 0.341, 0.6837], ["Ti", 0.1453, 0.3393, 0.7657], ["Ti", 0.6364, 0.9478, 0.5775], ["O", 0.5792, 0.4236, 0.8045], ["O", 0.5614, 0.5225, 0.61], ["O", 0.9998, 0.8129, 0.7746], ["Ti", 0.0997, 0.7505, 0.516], ["O", 0.4174, 0.2786, 0.558], ["O", 0.6081, 0.6544, 0.8141], ["O", 0.3261, 0.6157, 0.6358], ["Ti", 0.4987, 0.7569, 0.8293], ["O", 0.8719, 0.8459, 0.9726], ["O", 0.0319, 0.4186, 0.7951], ["O", 0.3881, 0.7666, 0.7828], ["O", 0.1857, 0.9127, 0.7347], ["O", 0.6442, 0.6451, 0.6725], ["O", 0.4846, 0.9836, 0.556], ["Ti", 0.4554, 0.5271, 0.6565], ["Ti", 0.1467, 0.8989, 0.8996], ["Dy", 0.6565, 0.5764, 0.7494], ["O", 0.0742, 0.5695, 0.6237], ["O", 0.0254, 0.3551, 0.7201], ["Ti", 0.5946, 0.9443, 0.7573], ["Ti", 0.1314, 0.0654, 0.5107], ["O", 0.8435, 0.5933, 0.7873], ["Ti", 0.4235, 0.8684, 0.9166], ["O", 0.4338, 0.987, 0.7462], ["O", 0.8395, 0.7066, 0.6273], ["O", 0.8329, 0.5318, 0.9505], ["O", 0.3169, 0.0004, 0.9491], ["O", 0.2898, 0.8241, 0.888], ["Dy", 0.8086, 0.0452, 0.5091], ["O", 0.2332, 0.6907, 0.7352], ["O", 0.5664, 0.9153, 0.8159], ["O", 0.4328, 0.8064, 0.6881], ["O", 0.1072, 0.6482, 0.4624], ["O", 0.227, 0.2076, 0.5246], ["Ti", 0.5887, 0.0555, 0.8503], ["Ti", 0.5939, 0.8143, 0.6797], ["Ti", 0.2754, 0.6133, 0.7907], ["O", 0.9973, 0.5634, 0.8886], ["O", 0.5355, 0.5115, 0.4998], ["O", 0.5023, 0.487, 0.7117], ["O", 0.7421, 0.8698, 0.5396], ["O", 0.4807, 0.8855, 0.475], ["O", 0.1848, 0.7084, 0.5628], ["O", 0.4323, 0.8018, 0.9658], ["O", 0.3303, 0.3713, 0.473], ["O", 0.9526, 0.6887, 0.5295], ["O", 0.6664, 0.2011, 0.8512], ["O", 0.6331, 0.7845, 0.7402], ["Ti", 0.0483, 0.1749, 0.9121], ["O", 0.8817, 0.9147, 0.4564], ["O", 0.7539, 0.0056, 0.8633], ["Ti", 0.9332, 0.3074, 0.5131], ["O", 0.1714, 0.0602, 0.8876], ["O", 0.8045, 0.4459, 0.7224], ["O", 0.349, 0.2363, 0.7331], ["O", 0.4489, 0.1327, 0.4855], ["O", 0.4248, 0.2276, 0.9431], ["Dy", 0.9594, 0.6917, 0.836], ["O", 0.5335, 0.7841, 0.886], ["Ti", 0.7279, 0.5855, 0.625], ["O", 0.7039, 0.9829, 0.9466], ["Ti", 0.5229, 0.5776, 0.5508], ["O", 0.9654, 0.2296, 0.8682], ["O", 0.926, 0.0748, 0.8015], ["O", 0.3703, 0.4088, 0.9836], ["Ti", 0.8203, 0.9345, 0.9121], ["O", 0.9907, 0.6128, 0.7155], ["O", 0.4821, 0.1594, 0.812], ["Ti", 0.5277, 0.5081, 0.8504], ["O", 0.0422, 0.862, 0.8589], ["O", 0.062, 0.6144, 0.9785], ["O", 0.7149, 0.0805, 0.5692], ["O", 0.3565, 0.5176, 0.5559], ["O", 0.948, 0.0414, 0.9182], ["O", 0.0624, 0.9119, 0.5153], ["Ti", 0.7907, 0.713, 0.5289], ["O", 0.7382, 0.6985, 0.4776], ["Ti", 0.4594, 0.3082, 0.7023], ["Ti", 0.0077, 0.419, 0.6025], ["O", 0.1149, 0.8656, 0.9545], ["O", 0.1435, 0.6459, 0.8151], ["O", 0.4333, 0.4203, 0.8858], ["O", 0.2655, 0.7845, 0.4892], ["O", 0.6014, 0.2811, 0.7375], ["O", 0.3936, 0.382, 0.6536], ["O", 0.3969, 0.6091, 0.8373], ["O", 0.9847, 0.1471, 0.5246], ["O", 0.279, 0.9906, 0.5299], ["O", 0.1796, 0.1886, 0.7853], ["Ti", 0.6639, 0.1455, 0.7052], ["O", 0.4775, 0.7313, 0.5465], ["O", 0.4671, 0.0329, 0.8893], ["O", 0.8072, 0.2081, 0.6871], ["O", 0.9035, 0.391, 0.5604], ["O", 0.6409, 0.6463, 0.9748], ["O", 0.1624, 0.4166, 0.573], ["Ti", 0.9323, 0.494, 0.7558], ["O", 0.8525, 0.4783, 0.6411], ["O", 0.1975, 0.4783, 0.9401], ["O", 0.7961, 0.2846, 0.7963], ["O", 0.6723, 0.0861, 0.7671], ["O", 0.642, 0.9747, 0.6988], ["Dy", 0.0941, 0.9836, 0.7994], ["Ti", 0.231, 0.5782, 0.5925], ["Ti", 0.6354, 0.2677, 0.7948], ["O", 0.0111, 0.4056, 0.4793], ["Ti", 0.3328, 0.1211, 0.9123], ["Ti", 0.7296, 0.6397, 0.9225], ["O", 0.6261, 0.8623, 0.6262]]}, "structure_after_r2scan": {"lattice_angstrom": [[11.115, 0.0, 0.0], [0.0, 11.115, 0.0], [0.0, 0.0, 31.876]], "sites_fractional": [["Ga", 0.992, 0.9817, 0.4238], ["Ga", 0.2621, 0.2691, 0.4414], ["Ga", 0.0245, 0.5192, 0.4363], ["Ga", 0.2289, 0.7358, 0.4338], ["Ga", 0.5211, 0.0216, 0.4417], ["Ga", 0.7256, 0.2258, 0.4347], ["Ga", 0.4749, 0.4756, 0.4491], ["Ga", 0.7732, 0.7879, 0.4302], ["P", 0.1335, 0.38, 0.3937], ["As", 0.3715, 0.1235, 0.3967], ["P", 0.1262, 0.8642, 0.387], ["As", 0.3831, 0.6221, 0.3984], ["P", 0.6114, 0.3718, 0.3992], ["As", 0.8761, 0.1344, 0.3889], ["P", 0.6245, 0.8844, 0.3909], ["As", 0.8758, 0.6243, 0.3935], ["Ga", 0.0113, 0.2567, 0.3486], ["Ga", 0.2465, 0.0017, 0.3488], ["Ga", 0.0003, 0.7417, 0.3464], ["Ga", 0.253, 0.5039, 0.3498], ["Ga", 0.4997, 0.2476, 0.3505], ["Ga", 0.746, 0.0026, 0.3475], ["Ga", 0.5085, 0.7515, 0.3503], ["Ga", 0.7413, 0.4979, 0.3514], ["P", 0.125, 0.125, 0.3051], ["As", 0.375, 0.375, 0.3051], ["P", 0.125, 0.625, 0.3051], ["As", 0.375, 0.875, 0.3051], ["P", 0.625, 0.125, 0.3051], ["As", 0.875, 0.375, 0.3051], ["P", 0.625, 0.625, 0.3051], ["As", 0.875, 0.875, 0.3051], ["Ga", 0.0044, 0.0, 0.2615], ["Ga", 0.2456, 0.25, 0.2615], ["Ga", 0.0044, 0.5, 0.2615], ["Ga", 0.2456, 0.75, 0.2615], ["Ga", 0.5044, 0.0, 0.2615], ["Ga", 0.7456, 0.25, 0.2615], ["Ga", 0.5044, 0.5, 0.2615], ["Ga", 0.7456, 0.75, 0.2615], ["P", 0.125, 0.375, 0.2179], ["As", 0.375, 0.125, 0.2179], ["P", 0.125, 0.875, 0.2179], ["As", 0.375, 0.625, 0.2179], ["P", 0.625, 0.375, 0.2179], ["As", 0.875, 0.125, 0.2179], ["P", 0.625, 0.875, 0.2179], ["As", 0.875, 0.625, 0.2179], ["Ga", 0.0044, 0.25, 0.1743], ["Ga", 0.2456, 0.0, 0.1743], ["Ga", 0.0044, 0.75, 0.1743], ["Ga", 0.2456, 0.5, 0.1743], ["Ga", 0.5044, 0.25, 0.1743], ["Ga", 0.7456, 0.0, 0.1743], ["Ga", 0.5044, 0.75, 0.1743], ["Ga", 0.7456, 0.5, 0.1743], ["P", 0.125, 0.125, 0.1308], ["As", 0.375, 0.375, 0.1308], ["P", 0.125, 0.625, 0.1308], ["As", 0.375, 0.875, 0.1308], ["P", 0.625, 0.125, 0.1308], ["As", 0.875, 0.375, 0.1308], ["P", 0.625, 0.625, 0.1308], ["As", 0.875, 0.875, 0.1308], ["Ga", 0.001, 0.0048, 0.087], ["Ga", 0.2492, 0.2458, 0.0867], ["Ga", 0.0, 0.5043, 0.0876], ["Ga", 0.2458, 0.7519, 0.0874], ["Ga", 0.5001, 0.0049, 0.0862], ["Ga", 0.7448, 0.2499, 0.0849], ["Ga", 0.5036, 0.4983, 0.0853], ["Ga", 0.7472, 0.7464, 0.0894], ["P", 0.1246, 0.378, 0.0459], ["As", 0.3615, 0.1124, 0.0395], ["P", 0.1196, 0.8741, 0.0458], ["As", 0.372, 0.6283, 0.0424], ["P", 0.6251, 0.3731, 0.0378], ["As", 0.8749, 0.127, 0.0394], ["P", 0.6269, 0.8717, 0.0471], ["As", 0.8828, 0.6389, 0.045], ["Ga", 0.0261, 0.2456, 0.0003], ["Ga", 0.1979, 0.9928, 0.9912], ["Ga", 0.0071, 0.7742, 0.9921], ["Ga", 0.2436, 0.4964, 0.0007], ["Ga", 0.464, 0.2679, 0.0006], ["Ga", 0.7682, 0.9634, 0.0036], ["Ga", 0.5288, 0.7334, 0.0037], ["Ga", 0.7484, 0.5223, 0.0036], ["O", 0.6479, 0.5471, 0.8849], ["Ti", 0.3891, 0.1262, 0.5319], ["O", 0.6707, 0.081, 0.4573], ["Ti", 0.3297, 0.8402, 0.7297], ["O", 0.0014, 0.3183, 0.9475], ["O", 0.7904, 0.2592, 0.4874], ["O", 0.5276, 0.2032, 0.6687], ["Ti", 0.2909, 0.3676, 0.5339], ["Ti", 0.8547, 0.191, 0.8317], ["Ti", 0.0788, 0.7648, 0.7305], ["O", 0.7, 0.618, 0.5629], ["O", 0.811, 0.7556, 0.8997], ["O", 0.2587, 0.4574, 0.7674], ["Ti", 0.3859, 0.8612, 0.5172], ["O", 0.0352, 0.7944, 0.6747], ["Ti", 0.3282, 0.3751, 0.926], ["Ti", 0.9693, 0.6576, 0.6583], ["Ti", 0.0155, 0.5019, 0.9362], ["O", 0.1197, 0.1311, 0.9727], ["O", 0.1092, 0.0714, 0.4535], ["O", 0.998, 0.3052, 0.6346], ["Ti", 0.3462, 0.1149, 0.7787], ["O", 0.2314, 0.2588, 0.9032], ["O", 0.285, 0.0036, 0.8105], ["Ti", 0.8918, 0.3432, 0.6796], ["Ti", 0.1465, 0.3336, 0.76], ["Ti", 0.6299, 0.9454, 0.5724], ["O", 0.5712, 0.4104, 0.8065], ["O", 0.5555, 0.526, 0.6088], ["O", 0.9897, 0.8162, 0.7734], ["Ti", 0.0909, 0.7542, 0.5141], ["O", 0.3969, 0.2772, 0.5593], ["O", 0.6079, 0.6497, 0.8082], ["O", 0.3228, 0.6247, 0.6327], ["Ti", 0.4993, 0.7555, 0.8227], ["O", 0.8707, 0.858, 0.9748], ["O", 0.0351, 0.4107, 0.7915], ["O", 0.3866, 0.7686, 0.7772], ["O", 0.1795, 0.9104, 0.7354], ["O", 0.6365, 0.6453, 0.6703], ["O", 0.4772, 0.988, 0.5536], ["Ti", 0.451, 0.5381, 0.6554], ["Ti", 0.1425, 0.8978, 0.899], ["Dy", 0.6582, 0.5846, 0.7435], ["O", 0.0715, 0.5721, 0.6226], ["O", 0.0205, 0.3479, 0.7168], ["Ti", 0.5895, 0.9513, 0.7504], ["Ti", 0.122, 0.0645, 0.5082], ["O", 0.8439, 0.5889, 0.7859], ["Ti", 0.4188, 0.8665, 0.9131], ["O", 0.4247, 0.9901, 0.7423], ["O", 0.8357, 0.7091, 0.6297], ["O", 0.8317, 0.5153, 0.9501], ["O", 0.3186, 0.9962, 0.9477], ["O", 0.2818, 0.818, 0.8878], ["Dy", 0.8095, 0.0435, 0.5067], ["O", 0.2332, 0.6898, 0.7298], ["O", 0.5693, 0.9155, 0.8083], ["O", 0.4302, 0.8087, 0.6837], ["O", 0.1037, 0.65, 0.4613], ["O", 0.224, 0.2187, 0.511], ["Ti", 0.5946, 0.0377, 0.8488], ["Ti", 0.5904, 0.8187, 0.6742], ["Ti", 0.2742, 0.6122, 0.785], ["O", 0.9958, 0.5615, 0.8866], ["O", 0.5405, 0.5187, 0.4998], ["O", 0.4965, 0.4961, 0.7114], ["O", 0.7312, 0.8694, 0.5332], ["O", 0.4724, 0.8906, 0.4736], ["O", 0.1778, 0.7102, 0.5607], ["O", 0.4451, 0.7927, 0.9602], ["O", 0.3406, 0.3903, 0.473], ["O", 0.9442, 0.6876, 0.5263], ["O", 0.6821, 0.1821, 0.8437], ["O", 0.6382, 0.7933, 0.7338], ["Ti", 0.0458, 0.1756, 0.9119], ["O", 0.8745, 0.9033, 0.4557], ["O", 0.7318, 0.9777, 0.8687], ["Ti", 0.9259, 0.3102, 0.5114], ["O", 0.1673, 0.0592, 0.8877], ["O", 0.8011, 0.4487, 0.7181], ["O", 0.3388, 0.2459, 0.7321], ["O", 0.4546, 0.1415, 0.4842], ["O", 0.4263, 0.2244, 0.9418], ["Dy", 0.9603, 0.6893, 0.8347], ["O", 0.5253, 0.7901, 0.8778], ["Ti", 0.7244, 0.5899, 0.6226], ["O", 0.7016, 0.9931, 0.9508], ["Ti", 0.5178, 0.5835, 0.5498], ["O", 0.9731, 0.2448, 0.8674], ["O", 0.9189, 0.0755, 0.8041], ["O", 0.3786, 0.4032, 0.9836], ["Ti", 0.8153, 0.9323, 0.9178], ["O", 0.989, 0.6074, 0.7154], ["O", 0.4831, 0.1594, 0.8074], ["Ti", 0.5238, 0.509, 0.8487], ["O", 0.0412, 0.8606, 0.8568], ["O", 0.048, 0.622, 0.9727], ["O", 0.7136, 0.0752, 0.5669], ["O", 0.3527, 0.5208, 0.5538], ["O", 0.9381, 0.0495, 0.9162], ["O", 0.0502, 0.9136, 0.5178], ["Ti", 0.7828, 0.7125, 0.5245], ["O", 0.7268, 0.6889, 0.4743], ["Ti", 0.45, 0.3197, 0.7017], ["Ti", 0.0024, 0.4246, 0.5995], ["O", 0.1101, 0.8697, 0.9539], ["O", 0.1377, 0.6473, 0.8074], ["O", 0.4281, 0.4275, 0.8855], ["O", 0.2552, 0.7937, 0.4877], ["O", 0.5976, 0.2889, 0.7341], ["O", 0.3826, 0.3957, 0.6538], ["O", 0.3945, 0.6093, 0.8312], ["O", 0.9805, 0.1526, 0.5238], ["O", 0.2728, 0.9998, 0.5278], ["O", 0.1717, 0.1847, 0.7816], ["Ti", 0.6534, 0.1543, 0.6991], ["O", 0.4705, 0.7371, 0.5449], ["O", 0.4627, 0.0301, 0.886], ["O", 0.7973, 0.2132, 0.6804], ["O", 0.8962, 0.3977, 0.5582], ["O", 0.6462, 0.6401, 0.9748], ["O", 0.156, 0.4215, 0.5696], ["Ti", 0.9267, 0.4843, 0.7553], ["O", 0.8499, 0.4816, 0.6385], ["O", 0.1998, 0.4755, 0.9432], ["O", 0.7968, 0.2982, 0.7917], ["O", 0.671, 0.0912, 0.7577], ["O", 0.6247, 0.983, 0.6907], ["Dy", 0.0885, 0.9831, 0.7988], ["Ti", 0.2266, 0.5823, 0.5903], ["Ti", 0.6321, 0.2632, 0.7912], ["O", 0.0061, 0.4066, 0.4778], ["Ti", 0.333, 0.1192, 0.9111], ["Ti", 0.7337, 0.628, 0.923], ["O", 0.6248, 0.8528, 0.62]]}, "definitions": "The barrier for holes is the channel's valence edge less the insulator's, and that for electrons is the insulator's conduction edge less the channel's. By our own rule, the glass's valence edge passes over one filled level for every 20 anions, which in oxides usually puts it 0.2 to 0.7 eV under the highest, and with nitrogen can put it further. Its conduction edge passes over up to as many empty levels that are spread over fewer than ten atoms.", "run_times": ["r²SCAN and HSE06 on the channel's crystal in our DFT code (8 atoms): 49 s on 16 vCPUs (AMD EPYC).", "melt, quench and vibrations of the glass with PET-MAD, 6 runs (106 atoms): 1,213 to 2,264 s each on 4 vCPUs (AMD EPYC, Intel Xeon).", "r²SCAN relaxation of the glass in our DFT code, 6 runs (106 atoms): 212 to 437 s each on 16 vCPUs (AMD EPYC, Intel Xeon).", "levels of the glass in our DFT code, once with HSE06 and twice with dielectric-dependent PBE0, 6 runs (106 atoms): 451 to 888 s each on 16 vCPUs (AMD EPYC, Intel Xeon).", "melt and quench of the insulator on the channel with PET-MAD, 10 runs (224 atoms): 510 to 1,160 s each on 16 vCPUs (AMD EPYC, Intel Xeon).", "r²SCAN relaxation of the stack in our DFT code, 10 runs (224 atoms): 182 to 476 s each on 16 vCPUs (AMD EPYC, Intel Xeon)."]}